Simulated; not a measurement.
{"formula": "SrCaAu2Zn2", "space_group": "P-3m1", "property": "Bader charges", "method": {"name": "r²SCAN, with Bader's analysis of the density", "program": "our DFT code", "known_error": "In our tests on over 100 crystals, our DFT code's and VASP's mean charges of an element differed by 0.01 e in the median, and by about 0.3 e at most, in perchlorates, where our DFT code's match a calculation with all the electrons."}, "notes": ["A Bader charge is not an oxidation state: in a salt it's usually smaller, and in an alloy it also counts how the atoms share the space.", "Our own script averages the atoms' charges, and gives any maximum of the density on a bond between two like atoms of a non-metal or metalloid to those atoms.", "Electrons between the atoms, as in an electride, count as an atom's unless the density has a maximum there.", "The values leave out spin–orbit coupling."], "values": {"mean_charges_e": {"Sr": 1.42, "Ca": 1.42, "Au": -1.35, "Zn": -0.07}, "mean_basin_volumes_Å3": {"Sr": 20.2, "Ca": 13.7, "Au": 32.9, "Zn": 20.4}}, "structure": {"cell": {"a": 4.512, "c": 7.964}, "sites": [["Sr", "1a", 0, 0, 0], ["Ca", "1b", 0, 0, 0.5], ["Au", "2d", "1/3", "2/3", 0.2745], ["Zn", "2d", "1/3", "2/3", 0.7241]], "relaxed_in": "r²SCAN", "starting_structure": "a calculated one from the Alexandria database"}, "ground_state": {"method": "r²SCAN", "program": "our DFT code", "energy_above_hull_meV_per_atom": 9, "magnetic_order": "none"}, "run_times": {"this_property": ["Our DFT code, r²SCAN single point with Bader charges (6 atoms, 847 k-points): 17 s on 4 vCPUs (AMD EPYC)."]}}